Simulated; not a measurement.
{"material": "amorphous SiO₂/largely crystalline HfO₂ with an oxide layer of 50% Mg and 50% U", "family": "dipole layers between amorphous silica and largely crystalline hafnia", "design": {"dopant": "U", "codopant": "Mg", "share": 50}, "added_cations_1e14_per_cm2": {"Mg": 3.63, "U": 3.63}, "method": "Learned potentials made this structure. NEP89 quenched the two films, and PET-MAD relaxed them, and then, with every mass set to 25 u, melted the middle of the stack at 5000 K, held it at 3200 K for 4.5 ps, cooled it to 1400 K in 9 ps and then to 100 K, and relaxed it. r²SCAN at 500 eV (PAW, Γ point, dipole correction) then relaxed it for up to 12 steps, towards 0.12 eV/Å. Atoms tagged 0 stayed where the potentials put them, and those tagged 2 moved as one body. The undoped stacks' and crystalline oxides' values were calculated beforehand in the DFT code, with the same PAW files. A threshold shift is the vacuum step of a blank, which is the same stack with a layer of HfO₂, less this stack's.", "check_against_measurements": "This method missed its check: for six elements, differences between mean shifts were 0.32 V off, where 0.25 was allowed and predicting no change gives 0.44. That supports a large change's direction, and not its size. The other quantities are unchecked. No measured shift was compared for U.", "limits": "There is no silicon channel, gate metal or fixed charge, and the layer was put at the interface by hand. The potentials have no explicit long-range electrostatics. PET-MAD's energies favour large dipoles more than r²SCAN's do, so it probably exaggerates differences between layers. The slab's free faces can set its gap. The melt's height is fixed by an assumed volume for each oxide, which the added thickness mostly repeats.", "note": "This is one small glass. Its step scatters from glass to glass by 0.6 to 1.2 V, depending on the layer, so only the mean of many is a prediction. A state's shares are as the DFT code divides it among the atoms, and another division would give other shares.", "zero_of_the_shifts": "The blank only adds HfO₂ to HfO₂, which should shift nothing, yet its vacuum step lies 0.26 ± 0.05 V from that of the stack with no layer, for an unknown cause. So the zero of these shifts is unsure by about that much, and those from the blank were mostly more negative than the measured ones.", "threshold_shift_of_all_cells_V": {"mean": -0.366, "standard_error": 0.068, "cells": 126, "mean_from_the_stack_with_no_layer": -0.092}, "r2SCAN": {"vacuum_step_hafnia_less_silica_eV": -0.704, "slab_gap_eV": 1.292, "highest_filled_state_shares": {"O": 0.95, "Si": 0.0, "Hf": 0.05, "U": 0.0, "Mg": 0.0}, "lowest_empty_state_shares": {"O": 0.11, "Si": 0.0, "Hf": 0.0, "U": 0.89, "Mg": 0.0}, "threshold_shift_V": -0.888, "largest_force_left_eV_per_angstrom": 0.104, "dopants": {"Mg": {"effective_coordination_number": 4.49, "oxygen_bond_angstrom": 2.033, "share_of_its_oxygens_on_Si": 0.38, "share_of_its_oxygens_on_Hf": 0.62}, "U": {"effective_coordination_number": 3.89, "oxygen_bond_angstrom": 1.967, "share_of_its_oxygens_on_Si": 0.28, "share_of_its_oxygens_on_Hf": 0.39}}, "Si_O_Si_bridges": 42, "oxygens_on_one_Si": 12, "O_O_bonds": 0}, "structure_from_the_learned_potentials": {"cell_angstrom": [10.5, 10.5, 29.0], "elements": "O O O Si O O Si O O Si Si Si O O Si Si O Si O Si O Si Si Si O O Si O Si O O O Si Si O O Si O O Si O O Si O O O O O O O O O O Si O Si Si O O Si O O O O O O O O Si O O O O O O O Hf Hf Hf Hf Hf Hf O Hf O Hf O O O O Hf O Hf O O O Hf O O Hf O O O O O O Hf Hf O O O O Hf Hf O O O O O O O O O O Hf O O O O O Hf Hf Hf Hf O Hf O Hf O O O O O Hf U O O O O Mg O O O O U Mg O Mg O O U U O O Mg O O O", "tags": "100100001000001110111101111100100010100001000010111100110001100001110101211222212111111212221122221122111111212121212111212221212211222212121221111111111111111111111111", "positions_angstrom": [[1.008, 0.182, 12.77], [1.394, 6.51, 7.286], [8.62, 4.161, 5.029], [0.508, 6.654, 10.897], [8.257, 10.079, 8.568], [5.277, 7.773, 5.5], [3.845, 8.242, 6.068], [9.301, 0.424, 6.467], [5.144, 8.373, 9.915], [4.896, 7.31, 8.779], [1.675, 0.043, 8.654], [8.517, 4.153, 8.156], [9.757, 8.275, 7.2], [2.667, 0.768, 7.617], [7.493, 0.738, 9.53], [2.58, 1.366, 15.401], [5.548, 1.864, 12.155], [6.628, 7.547, 6.354], [4.312, 5.965, 9.501], [1.49, 1.176, 11.551], [4.299, 1.843, 9.884], [6.673, 6.829, 13.091], [4.367, 3.67, 6.071], [4.797, 8.532, 11.47], [8.557, 1.043, 10.693], [1.856, 5.794, 10.556], [8.397, 4.991, 11.153], [0.702, 7.682, 12.095], [2.022, 5.938, 5.903], [6.277, 7.185, 7.921], [6.786, 7.856, 18.244], [3.202, 4.806, 5.937], [3.911, 0.792, 6.606], [8.727, 9.536, 7.118], [6.732, 2.186, 9.083], [3.847, 7.892, 7.672], [9.197, 2.09, 11.722], [3.892, 2.138, 5.648], [4.679, 3.568, 7.661], [0.535, 7.675, 8.006], [0.061, 2.708, 6.197], [9.127, 1.628, 13.287], [7.195, 4.681, 5.699], [7.486, 8.92, 6.286], [1.434, 8.998, 8.25], [0.747, 5.16, 5.186], [0.25, 2.202, 11.273], [3.81, 9.864, 5.826], [0.001, 7.184, 9.454], [3.768, 1.434, 14.36], [6.247, 0.051, 10.297], [2.709, 2.119, 11.99], [7.202, 4.192, 7.237], [10.064, 4.243, 5.848], [7.237, 5.856, 11.89], [3.432, 5.871, 10.869], [5.148, 2.332, 8.589], [7.341, 6.294, 5.638], [0.371, 0.977, 8.453], [5.037, 0.857, 11.024], [1.914, 0.229, 10.255], [2.702, 7.331, 5.314], [9.688, 4.899, 7.299], [8.979, 2.593, 8.273], [5.714, 4.137, 5.221], [3.643, 7.342, 11.704], [8.404, 3.488, 11.683], [8.251, 4.926, 9.54], [9.943, 1.676, 7.321], [6.056, 8.173, 12.401], [5.21, 1.019, 7.602], [4.221, 10.041, 11.679], [10.035, 0.926, 23.971], [9.866, 9.745, 20.335], [10.163, 2.123, 19.781], [1.286, 3.319, 21.956], [3.038, 4.736, 22.437], [1.285, 2.074, 23.543], [8.291, 7.318, 23.547], [10.337, 5.727, 18.29], [6.538, 4.738, 22.436], [8.422, 3.482, 19.812], [4.9, 10.156, 18.549], [8.121, 8.434, 19.847], [6.483, 6.061, 16.543], [4.147, 2.903, 13.074], [9.79, 7.351, 19.393], [8.297, 8.568, 21.964], [2.904, 8.826, 17.272], [1.287, 5.847, 22.156], [10.038, 9.983, 22.45], [1.289, 8.568, 21.963], [1.442, 3.102, 19.893], [3.528, 4.202, 14.657], [10.041, 8.615, 23.926], [3.037, 8.617, 23.919], [8.287, 2.072, 23.541], [3.035, 3.369, 23.912], [1.643, 6.816, 18.82], [6.4, 5.821, 18.792], [10.036, 3.368, 23.917], [4.786, 0.598, 22.153], [7.853, 1.869, 18.819], [3.102, 1.575, 16.897], [8.218, 9.8, 18.139], [1.494, 5.678, 13.996], [4.994, 8.553, 19.843], [3.161, 5.397, 18.537], [4.789, 5.851, 22.148], [1.412, 4.203, 18.097], [6.534, 3.368, 23.907], [3.0, 9.27, 20.165], [3.035, 9.985, 22.446], [2.184, 7.604, 16.014], [3.042, 6.174, 23.965], [6.699, 4.452, 20.263], [8.289, 0.595, 22.157], [10.187, 4.628, 20.2], [1.666, 10.481, 15.355], [9.356, 4.808, 14.253], [3.036, 0.928, 23.968], [9.037, 7.351, 16.647], [1.284, 0.596, 22.158], [4.784, 3.324, 21.953], [6.536, 9.986, 22.445], [0.93, 10.01, 18.423], [6.538, 6.174, 23.964], [3.313, 5.943, 16.471], [8.292, 3.319, 21.955], [8.289, 5.848, 22.153], [9.682, 0.633, 18.552], [2.985, 0.125, 18.264], [4.785, 2.074, 23.537], [4.79, 7.321, 23.543], [10.037, 6.173, 23.969], [10.038, 4.734, 22.441], [6.622, 9.823, 20.357], [1.288, 7.32, 23.548], [2.894, 4.546, 20.306], [6.54, 8.616, 23.917], [6.651, 7.13, 20.433], [4.788, 8.573, 21.961], [6.534, 0.928, 23.966], [1.056, 8.534, 19.797], [7.584, 8.388, 16.231], [6.153, 9.346, 15.809], [0.587, 5.979, 16.365], [0.457, 8.13, 14.691], [7.887, 7.265, 14.09], [1.769, 8.91, 13.184], [5.454, 6.153, 13.928], [4.956, 4.466, 17.935], [8.943, 9.912, 15.097], [3.074, 7.964, 14.337], [10.287, 0.784, 14.77], [1.696, 4.394, 15.583], [4.487, 6.771, 19.096], [6.605, 0.46, 18.709], [8.393, 4.964, 18.331], [9.911, 1.342, 16.699], [10.121, 6.44, 14.208], [5.217, 4.797, 15.733], [3.861, 4.8, 11.98], [1.344, 2.436, 15.021], [3.438, 6.178, 13.533], [9.822, 5.699, 11.526], [2.549, 1.568, 19.6], [5.929, 3.458, 14.607]]}, "structure_after_r2SCAN": {"cell_angstrom": [10.5, 10.5, 29.0], "elements": "O O O Si O O Si O O Si Si Si O O Si Si O Si O Si O Si Si Si O O Si O Si O O O Si Si O O Si O O Si O O Si O O O O O O O O O O Si O Si Si O O Si O O O O O O O O Si O O O O O O O Hf Hf Hf Hf Hf Hf O Hf O Hf O O O O Hf O Hf O O O Hf O O Hf O O O O O O Hf Hf O O O O Hf Hf O O O O O O O O O O Hf O O O O O Hf Hf Hf Hf O Hf O Hf O O O O O Hf U O O O O Mg O O O O U Mg O Mg O O U U O O Mg O O O", "tags": "100100001000001110111101111100100010100001000010111100110001100001110101211222212111111212221122221122111111212121212111212221212211222212121221111111111111111111111111", "positions_angstrom": [[1.103, 0.208, 12.76], [1.394, 6.51, 7.286], [8.62, 4.161, 5.029], [0.57, 6.656, 10.899], [8.257, 10.079, 8.568], [5.277, 7.773, 5.5], [3.845, 8.242, 6.068], [9.301, 0.424, 6.467], [5.138, 8.396, 9.896], [4.896, 7.31, 8.779], [1.675, 0.043, 8.654], [8.517, 4.153, 8.156], [9.757, 8.275, 7.2], [2.667, 0.768, 7.617], [7.513, 0.75, 9.528], [2.767, 1.361, 15.37], [5.623, 1.889, 12.116], [6.628, 7.547, 6.354], [4.359, 5.958, 9.507], [1.561, 1.204, 11.529], [4.311, 1.834, 9.885], [6.81, 6.895, 13.068], [4.367, 3.67, 6.071], [4.863, 8.546, 11.464], [8.588, 1.059, 10.685], [1.921, 5.801, 10.562], [8.472, 5.001, 11.155], [0.79, 7.699, 12.083], [2.022, 5.938, 5.903], [6.277, 7.185, 7.921], [7.066, 7.915, 18.203], [3.202, 4.806, 5.937], [3.911, 0.792, 6.606], [8.727, 9.536, 7.118], [6.733, 2.188, 9.084], [3.847, 7.892, 7.672], [9.261, 2.096, 11.701], [3.892, 2.138, 5.648], [4.679, 3.568, 7.661], [0.535, 7.675, 8.006], [0.061, 2.708, 6.197], [9.244, 1.616, 13.264], [7.195, 4.681, 5.699], [7.486, 8.92, 6.286], [1.434, 8.998, 8.25], [0.747, 5.16, 5.186], [0.312, 2.209, 11.238], [3.81, 9.864, 5.826], [0.034, 7.18, 9.463], [3.943, 1.427, 14.319], [6.28, 0.048, 10.301], [2.779, 2.139, 11.987], [7.202, 4.192, 7.237], [10.064, 4.243, 5.848], [7.323, 5.879, 11.888], [3.493, 5.876, 10.882], [5.148, 2.332, 8.589], [7.341, 6.294, 5.638], [0.371, 0.977, 8.453], [5.074, 0.862, 11.019], [1.957, 0.238, 10.246], [2.702, 7.331, 5.314], [9.688, 4.899, 7.299], [8.979, 2.593, 8.273], [5.714, 4.137, 5.221], [3.73, 7.339, 11.711], [8.485, 3.501, 11.695], [8.277, 4.924, 9.547], [9.943, 1.676, 7.321], [6.155, 8.206, 12.355], [5.21, 1.019, 7.602], [4.268, 10.048, 11.692], [10.364, 0.993, 23.932], [10.181, 9.819, 20.286], [10.492, 2.206, 19.72], [1.615, 3.386, 21.916], [3.367, 4.803, 22.397], [1.615, 2.141, 23.504], [8.62, 7.385, 23.507], [10.624, 5.786, 18.274], [6.867, 4.804, 22.396], [8.742, 3.542, 19.78], [5.215, 10.244, 18.548], [8.434, 8.482, 19.821], [6.785, 6.052, 16.499], [4.24, 2.921, 13.053], [10.11, 7.421, 19.352], [8.626, 8.635, 21.924], [3.287, 8.965, 17.158], [1.616, 5.914, 22.116], [10.368, 10.05, 22.41], [1.618, 8.635, 21.923], [1.773, 3.179, 19.857], [3.707, 4.201, 14.688], [10.371, 8.682, 23.886], [3.366, 8.684, 23.88], [8.616, 2.138, 23.502], [3.364, 3.436, 23.872], [1.95, 6.947, 18.667], [6.691, 5.864, 18.749], [10.365, 3.434, 23.877], [5.115, 0.665, 22.113], [8.183, 1.918, 18.805], [3.286, 1.624, 16.852], [8.542, 9.843, 18.101], [1.62, 5.614, 13.913], [5.314, 8.611, 19.811], [3.451, 5.495, 18.489], [5.118, 5.918, 22.108], [1.721, 4.277, 18.036], [6.864, 3.435, 23.868], [3.312, 9.306, 20.099], [3.364, 10.052, 22.406], [2.433, 7.722, 16.022], [3.371, 6.241, 23.925], [7.009, 4.501, 20.206], [8.618, 0.662, 22.117], [10.512, 4.704, 20.148], [1.838, 10.486, 15.305], [9.501, 4.867, 14.348], [3.366, 0.995, 23.928], [9.271, 7.381, 16.554], [1.614, 0.663, 22.119], [5.113, 3.391, 21.913], [6.866, 10.052, 22.405], [1.256, 10.052, 18.371], [6.868, 6.241, 23.924], [3.618, 6.065, 16.401], [8.622, 3.386, 21.915], [8.619, 5.914, 22.113], [10.004, 0.671, 18.561], [3.309, 0.198, 18.252], [5.114, 2.141, 23.498], [5.119, 7.388, 23.503], [10.367, 6.24, 23.929], [10.368, 4.801, 22.401], [6.958, 9.875, 20.314], [1.618, 7.386, 23.508], [3.198, 4.647, 20.252], [6.869, 8.683, 23.877], [6.979, 7.17, 20.385], [5.117, 8.64, 21.921], [6.864, 0.995, 23.926], [1.371, 8.599, 19.762], [7.81, 8.437, 16.2], [6.386, 9.426, 15.848], [0.851, 6.024, 16.32], [0.664, 8.157, 14.694], [8.037, 7.338, 14.04], [1.893, 8.919, 13.152], [5.598, 6.222, 13.934], [5.206, 4.525, 17.867], [9.146, 9.963, 15.088], [3.234, 7.993, 14.294], [10.458, 0.847, 14.741], [1.887, 4.403, 15.596], [4.796, 6.831, 19.069], [6.934, 0.512, 18.674], [8.704, 5.019, 18.29], [10.16, 1.369, 16.663], [10.307, 6.47, 14.248], [5.441, 4.857, 15.686], [3.952, 4.81, 11.987], [1.526, 2.438, 14.971], [3.555, 6.195, 13.542], [9.906, 5.681, 11.521], [2.86, 1.636, 19.589], [6.13, 3.533, 14.536]]}, "run_times": ["melt and quench of 2 cells with the learned potential PET-MAD, 64 runs (168 atoms): 2,465 to 4,937 s each on 4 vCPUs (AMD EPYC, Intel Xeon).", "r²SCAN relaxation, 128 runs (168 atoms): 427 to 2,432 s each on 16 vCPUs (AMD EPYC, Intel Xeon).", "HSE06 single point, 4 runs (168 atoms): 837 to 1,033 s each on 16 vCPUs (AMD EPYC)."]}